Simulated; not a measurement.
{"formula": "Zr2Zn15Al2", "space_group": "R-3m", "property": "optical response and colour of a metal", "method": {"name": "r²SCAN", "program": "dft", "known_error": "In our tests on 21 metals, its reflectance near 633 nm missed the measured one by 4 percentage points in the median, but by 19 to 28 in copper, TiN and AuAl₂, and in an earlier test by 38 in VN."}, "notes": ["The spectrum is that of independent particles, without local fields or spin–orbit coupling. The free electrons' damping isn't calculated, but taken as 0.1 eV. The transitions between bands are smeared by 0.1 eV, and their lifetimes, which would smooth peaks and dips, are left out.", "A reflectance is a flat surface's at normal incidence, and the colour is that of its mirror reflection in daylight. They and ε are means over polarisations. The film is free-standing and has that mean ε, and the sunlight is AM1.5G. The sphere is far smaller than the wavelength, and a value for a range is a mean over photon energy.", "The lowest plasmon is taken as the first energy at which ε₁ rises through zero with an ε₂ under 2, or under 5 if that zero is sharp. The strongest peak of energy loss can lie far higher. Over 8 eV ε₁ often grazes zero, so the plasmon can be many eV wide, and another zero could have counted. Its energy hasn't been tested against measurement."], "values": {"unscreened_plasma_energy_of_free_electrons_eV": 3.92, "least_unscreened_plasma_energy_over_polarisations_eV": 3.76, "polarisation_of_plasmon_and_onset": "along c", "lowest_plasmon_eV": 13.4, "interband_onset_eV": null, "reflectance_percent": {"450 nm": 60, "550 nm": 57, "633 nm": 58, "650 nm": 58}, "permittivity_at_633_nm": {"ε1": 5.6, "ε2": 30}, "interband_ε2": {"0.5 eV": 51, "0.75 eV": 44, "1 eV": 34, "1.25 eV": 30, "1.5 eV": 33, "2 eV": 30, "3 eV": 33, "5 eV": 6.4}, "colour_CIELAB": {"L*": 80, "a*": 2, "b*": -2, "C*": 3}, "sunlight_absorbed_by_an_opaque_piece_percent": 40, "daylight_through_a_10_nm_film_percent": 14, "width_of_hyperbolic_range_eV": 0.0, "absorption_of_a_small_sphere_in_water_um2_per_um3": {"400 to 700 nm": 7.9, "700 to 1350 nm": 3.7}, "mean_interband_ε2_from_800_to_2500_nm": 37}, "structure": {"cell": {"a": 8.763, "c": 12.77}, "sites": [["Zr", "6c", 0, 0, 0.338], ["Zn", "9d", 0.5, 0, 0.5], ["Zn", "18f", 0.3065, 0, 0], ["Zn", "18h", 0.1603, 0.8397, 0.486], ["Al", "6c", 0, 0, 0.103]], "relaxed_in": "r²SCAN", "starting_structure": "a calculated one from the Alexandria database"}, "ground_state": {"method": "r²SCAN", "program": "dft", "energy_above_hull_meV_per_atom": 43, "magnetic_order": "none"}, "notes_on_the_results": {"notes": ["The free electrons' plasma energy is 3.92 eV (3.8 across c and 4.2 along c). The plasmon is given for light polarised along c, where the crystal conducts best. That polarisation's ε₁ first rises through zero at 0.84 eV, but with an ε₂ of 33 that is too damped to count as a plasmon. The lowest zero that is sharp, or has little loss, is the plasmon at 13.40 eV.", "For light polarised along c, the ε₂ of the transitions between bands is already over 1 at 0.3 eV, the lowest energy that is looked at, so no onset is given. A clear window, in which it stays under 1 just above the plasmon, is looked for only where the plasmon lies under 5 eV.", "At 633 nm, depending on the polarisation, it reflects 58% across c and 56% along c, a contrast of 2 points.", "The absorption of a small sphere of it in water has no strong, clear peak between 0.5 and 5 eV, but rises to 42 μm² per μm³ by 5 eV. The sphere's plasmon needs ε₁ near −3.5 and a small ε₂.", "From 0.66 eV to 0.84 eV, ε₁ is negative for one polarisation and positive for another, and that is the widest of several such stretches. But to count as hyperbolic it has to be larger in size than ε₂ in both, and no such range is 0.05 eV wide. Within that stretch it comes nearest at 0.80 eV, where ε is 2.5 + 51i across c and −2.2 + 34i along c."]}, "run_times": {"this_property": ["r²SCAN single point with independent-particle optics (19 atoms, 200 k-points, 203 bands, k·p interpolation between the k-points): 3.1 min on 4 vCPUs (Intel Xeon)."]}}